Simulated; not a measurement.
{"formula": "CdTe", "space_group": "F-43m", "property": "the gap and the moments in a hybrid functional", "method": {"name": "a hybrid functional, starting from the crystal as relaxed in r²SCAN+rVV10", "program": "dft", "settings": {"hybrid": "r2SCAN0"}, "run_in": "r²SCAN0", "as_run": ["The DFT code calculated the crystal as relaxed in r²SCAN+rVV10, with no atom moved, in r²SCAN0, which has 25% exact exchange at every range, with the rest of exchange and correlation from r²SCAN."], "in_general": "Bands and any moments are made self-consistent in the hybrid from the ground state's magnetic order, with atoms held and without spin–orbit coupling. The less a crystal screens, the more exact exchange it needs. In our tests against 125 nonmagnetic solids' measured gaps, HSE06 was mostly nearer where PBE0 gave under 5 eV, which averaged 0.5 too wide. PBE0 was nearer above. Beyond 6.5 eV both fell short. The DFT code gives the levels and the moments, and our own scripts find the band edges among them.", "caveats": ["Spin–orbit coupling, which is left out, may narrow this gap. In our tests on 257 tellurides, pooled over methods from PBE and r²SCAN to hybrids and G₀W₀, it took 0.2 eV off the gap in the median, and up to 0.6."]}, "notes": ["The DFT code calculated the crystal as relaxed in r²SCAN+rVV10, with no atom moved, in r²SCAN0, which has 25% exact exchange at every range, with the rest of exchange and correlation from r²SCAN."], "structure": {"cell": {"a": 6.52}, "sites": [["Cd", "4a", 0, 0, 0], ["Te", "4c", 0.25, 0.25, 0.25]], "relaxed_in": "r²SCAN+rVV10", "starting_structure": "a measured one from the Crystallography Open Database"}, "values": {"band_gap_by_r²SCAN0_in_eV": 2.47}, "notes_on_the_results": {"notes": ["Band gap (r²SCAN0): 2.47 eV, direct, at Γ. Spin–orbit coupling, which is left out, may narrow this gap. In our tests on 257 tellurides, pooled over methods from PBE and r²SCAN to hybrids and G₀W₀, it took 0.2 eV off the gap in the median, and up to 0.6. r²SCAN+rVV10's own gap is 1.17 eV, and direct."]}, "run_times": {"this_calculation": ["r²SCAN0 single point (2 atoms, 6×6×6 k-mesh): 12 s on 16 vCPUs (Intel Xeon)."]}}